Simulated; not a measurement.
{"formula": "Sr3ScAl2O8", "space_group": "C2/c", "property": "relaxed structure and formation energy", "method": {"name": "r²SCAN", "program": "dft", "known_error": "On oxides and halides in our tests, it missed measured formation enthalpies by 0.07 eV per atom and volumes by 1% on average. Its competing phases and elements may have used any of our builds. Put on one zero, their energies agreed within 0.13 meV per atom in nine of ten, but about one magnetic run in fifty ended in another state."}, "notes": ["A learned potential took the relaxation's first steps, and DFT finished it. No distortion of lower symmetry was looked for, except any that an order of spins or orbitals brings, so the crystal may be unstable against one.", "The hull is built from a list of measured and predicted phases of these elements, in the same method. Most of those were relaxed by a learned potential and then loosely by DFT, which in a few left the potential's cell as it was.", "In our tests the cohesive energies of 22 transition metals missed by 0.4 eV per atom on average, and a compound carries its elements' errors in proportion.", "A label such as Sr1 counts that element's sites, in the structure's order.", "The formation energy is relative to fcc Sr (ferromagnetic in r²SCAN, unlike the real metal; the moments lower that metal by about 8 meV per Sr atom), hcp Sc (ferromagnetic in r²SCAN, unlike the real metal; the moments lower that metal by about 40 meV per Sc atom), fcc Al and O₂ molecules.", "Our list of phases has no other structure of this formula, so none was compared.", "Where the moments lie on non-metals, the gap in r²SCAN can be far narrower than a hybrid functional's.", "r²SCAN can choose the wrong magnetic order, or give one to a crystal that really has none."], "caution": "Some of these results are doubtful; see the notes after them.", "values": {"formation_energy_eV_per_atom": -3.185, "energy_above_hull_meV_per_atom": 60, "cohesive_energy_eV_per_atom": 5.99, "band_gap_eV": 1.01, "gap_is_direct": false, "least_direct_gap_eV": 1.13, "density_g_per_cm3": 4.22, "volume_Å3_per_atom": 13.77, "magnetic_order": "ferromagnetic", "kind_of_order_is_decided_in_this_method": false, "net_moment_μB_per_formula_unit": 1.0, "dimensions_of_bonding": 3, "is_polar": false, "nearest_neighbours_Å": {"Al–O": 1.75, "Sc–O": 2.06, "Sr–O": 2.39}, "neighbours": {"Sr1": "10 O at 2.59 to 3.11 Å", "Sr2": "8 O at 2.39 to 2.97 Å [1 more O at 3.19 Å]", "Sc": "6 O (2 at 2.06, 2 at 2.08 and 2 at 2.19 Å) [ScO₆ octahedron, angles 85 to 95°]", "Al": "4 O (2 at 1.75 and 2 at 1.76 Å) [AlO₄ tetrahedron, angles 106 to 116°]", "O1": "1 Al at 1.76 Å and 3 Sr (1 at 2.39, 1 at 2.66 and 1 at 3.11 Å)", "O2 and O3": "1 Al at 1.75 to 1.76 Å, 1 Sc at 2.06 to 2.19 Å (Al–O–Sc 141 to 161°) and 3 Sr at 2.55 to 2.88 Å", "O4": "1 Al at 1.75 Å, 1 Sc at 2.08 Å (Al–O–Sc 178°) and 4 Sr (2 at 2.60 to 2.65 and 2 at 2.97 to 3.08 Å)"}, "shortest_distances_of_other_pairs_Å": {"Sr–Al": 3.06, "Sr–Sc": 3.36, "Sc–Al": 3.72, "Sr–Sr": 3.87}, "lowest_mixture_of_other_formulas": [{"formula": "Sr2ScAlO5", "space_group": "Ima2", "share_of_atoms": 0.643, "formation_energy_eV_per_atom": -3.404, "structure_is_by_analogy": true}, {"formula": "SrAl2O4", "space_group": "P2_1", "share_of_atoms": 0.25, "formation_energy_eV_per_atom": -3.323, "structure_is_from": "the Materials Project"}, {"formula": "SrO2", "space_group": "C2/c", "share_of_atoms": 0.107, "formation_energy_eV_per_atom": -2.097, "structure_is_from": "OQMD"}], "energy_above_that_mixture_meV_per_atom": 60}, "structure": {"cell": {"a": 17.096, "b": 5.617, "c": 9.734, "beta": 124.39}, "sites": [["Sr", "4e", 0, 0.6862, 0.25], ["Sr", "8f", 0.1697, 0.2292, 0.2505], ["Sc", "4c", 0.25, 0.25, 0], ["Al", "8f", 0.1139, 0.2457, 0.524], ["O", "8f", 0.0054, 0.3314, 0.0748], ["O", "8f", 0.134, 0.0311, 0.9648], ["O", "8f", 0.1702, 0.4588, 0.4773], ["O", "8f", 0.176, 0.2423, 0.7414]], "relaxed_in": "r²SCAN", "before_relaxation": {"source": "a calculated one from the Alexandria database", "space_group": "P-3m1", "cell": {"a": 5.67, "c": 7.143}, "sites": [["Sr", "1a", 0, 0, 0], ["Sr", "2d", "1/3", "2/3", 0.3507], ["Sc", "1b", 0, 0, 0.5], ["Al", "2d", "1/3", "2/3", 0.7824], ["O", "2d", "1/3", "2/3", 0.0248], ["O", "6i", 0.1692, 0.8308, 0.6793]]}}, "notes_on_the_results": {"notes": ["The crystal's relaxation began in space group P-3m1 with 14 atoms in the primitive cell, and didn't keep that symmetry.", "Through its 10 O, Sr1 shares faces with 2 Sr and 2 Sc, edges with 6 Sr and 4 Al, and corners with 4 Sr and 2 Al. Through its 8 O, Sr2 shares faces with 1 Sr and 1 Sc, edges with 5 Sr, 2 Sc and 3 Al, and corners with 6 Sr and 2 Al. Through its 6 O, Sc shares faces with 4 Sr, edges with 4 Sr, and corners with 6 Al. Through its 4 O, Al shares edges with 5 Sr, and corners with 3 Sr and 3 Sc.", "The SrO₂ in the mixture lies 9 meV per atom below a measured form, which is in space group I4/mmm (COD 1010114).", "The magnetic order is undecided, since the lowest states are too close to rank with confidence.", "The gap depends on the order: in r²SCAN and on the same k-points, another state, with opposed spins and no net moment, has a gap that is 0.05 eV wider.", "The band gap is indirect, from Γ to a point near k = (0.01, 0.36, −0.02). Both edges of the gap belong to the minority spin. The least direct gap within one spin lies at the zone-boundary point k = (1, 0, 0). Here k is in the reciprocal axes of the conventional cell."]}, "run_times": {"relaxation_and_ground_state": ["The learned potential PET-MAD, first guess at the structure, which DFT may not use (14 atoms): 14 s on 4 vCPUs (AMD EPYC).", "r²SCAN single point, 4 runs (14 atoms): from 8 s (144 k-points, light settings) to 30 s (144 k-points, spin-polarised, light settings) on 4 vCPUs (AMD EPYC), summing to 61 s.", "r²SCAN single point, 16 runs (spin-polarised): from 6 s (28 atoms, 72 k-points, light settings) to 2.8 min (56 atoms, 96 k-points, light settings) on 16 vCPUs (AMD EPYC), summing to 13 min.", "r²SCAN relaxation, 6 runs (spin-polarised): from 13 s (14 atoms, 243 k-points, 5 steps) to 4.5 min (56 atoms, 48 k-points, 14 steps) on 16 vCPUs (AMD EPYC), summing to 8.4 min.", "r²SCAN single point with band energies, 3 runs (28 atoms, 112 k-points, spin-polarised): from 34 s (bands at 15 k-points) to 54 s (bands at 113 k-points) on 16 vCPUs (AMD EPYC), summing to 2.1 min.", "Together these used 6.3 vCPU-hours."]}}